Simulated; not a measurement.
{"material": "amorphous Al₀.₆Hf₀.₄O₁.₇ on Si", "family": "amorphous insulators on silicon, germanium and other cubic channels", "design": {"channel": "Si", "host": "Al", "guest": "Hf", "share": 0.4, "nitrogen": 0}, "what": "one periodic stack of amorphous Al₀.₆Hf₀.₄O₁.₇ and Si(001), with two interfaces", "formula": "Al28Hf19O96Si88", "method": "A stack is periodic, with two abrupt interfaces on Si(001), and has no native oxide, interlayer, hydrogen or fixed charge. The insulator has just enough extra anions to take the electrons of the faces' cut bonds. The insulator was melted and quenched between the faces by the learned potential PET-MAD, with every mass set to 25 u, under restraints that keep the channel whole, its back bonds free of anions, the anions apart and the film unpolarised. Then r²SCAN relaxed it for up to about eight steps at one k-point, with the channel's inner planes held, and lined up the two sides by the potentials at their atoms. The insulator's edges are medians over 6 cells of the glass alone, which PET-MAD quenched and r²SCAN relaxed. They are from PBE0 with 1/ε∞ of exact exchange, in one snapshot of PET-MAD's zero-point and 300 K vibrations. The channel's edges are HSE06's at r²SCAN's lattice, with the valence edge raised as spin–orbit coupling raises r²SCAN's. The code is our DFT code, but for the channel's lattice and spin–orbit shift and the glass's ε∞, which are VASP's.", "check_against_measurements": {"summary": "This method failed its check, against internal photoemission from one group on 12 channels and photoemission from seven groups on silicon. Between channels, a change in the insulator's conduction edge over the channel's valence edge was 0.68 eV off (root mean square), where 0.5 was allowed and predicting no change gives 0.70. A change of insulator was 0.69 eV off for electrons, against 0.64, and 0.87 for holes, against 0.92. Without silica, both were about twice as far off as predicting no change. Against internal photoemission, the conduction edges of insulators other than silica lay 0.5 eV too low on silicon, on average, and 0.5 eV too high on germanium. Barriers for holes were 0.7 eV too high on average, and Al₂O₃'s and HfO₂'s on silicon 0.9 to 2.3 eV too high. Nine of the alloy channels weren't compared, SiGe among them. The channel's gap, which the barrier for electrons subtracts, is unchecked, as are the density, the permittivity and the bonds.", "properties": {}}, "caveats": ["The potential feels no long-range field, and it sets where the ions near the interface end up, and so the interface's dipole. Melting eight pairs again in r²SCAN moved their mean barriers by up to 0.7 eV, and the standard errors leave that out.", "A stack has a gap if r²SCAN gives it over 0.3 eV at its one k-point. The others are averaged in, and the mean is unsound if they are the majority.", "By our own rule, a cell is partly crystallised if its cations' strongest Bragg peak is over half a perfect crystal's. Glassy ones have 0.15 to 0.4 of it, and some lie between.", "The hybrid's gaps of these glasses can miss those of real films by about 2 eV either way. Silica's is 9.9 eV against a measured 8.9 (Afanas'ev and Stesmans, 2000)."], "why_null": "On silicon, melts by this potential put the conduction edges of Al₂O₃, AlN and ZrO₂ 0.9 to 1.7 eV below those from internal photoemission, so such melts' barriers are left null where the cations are mostly Al or mostly Zr.", "against_photoemission": "This very pair wasn't compared. In the check's Al₂Hf₂O₇ on Si, the insulator's conduction edge over the channel's valence edge is 0.76 eV below one group's measured value, and the barrier for holes is 1.77 eV above one group's measured value. This design may miss by another amount.", "this_stack": {"electron_barrier_ev": null, "hole_barrier_ev": null, "r2scan_gap_at_one_k_point_ev": 1.197}, "mean_of_all_stacks": {"electron_barrier_ev": null, "hole_barrier_ev": null, "percent_with_a_gap": 100.0}, "partly_crystallised": false, "strongest_bragg_peak_of_the_cations": 0.176, "mean_atom_of_the_channel_faces": {"bonds_to_insulator_anions": 2.0, "bonds_to_insulator_cations": 0.0, "bonds_along_the_face": 0.0, "share_with_under_four_bonds": 0.0}, "largest_force_left_ev_angstrom": 0.092, "quench_ps": 13.8, "structure_from_learned_potential": {"lattice_angstrom": [[10.88, 0.0, 0.0], [0.0, 10.88, 0.0], [0.0, 0.0, 31.443]], "sites_fractional": [["Si", 0.9778, 0.9778, 0.4271], ["Si", 0.2743, 0.2833, 0.4351], ["Si", 0.97, 0.4746, 0.4329], ["Si", 0.2665, 0.7746, 0.4344], ["Si", 0.4778, 0.9782, 0.438], ["Si", 0.7714, 0.259, 0.4325], ["Si", 0.4965, 0.4755, 0.4373], ["Si", 0.7655, 0.7801, 0.4288], ["Si", 0.1257, 0.3793, 0.3911], ["Si", 0.3747, 0.1277, 0.394], ["Si", 0.1267, 0.8719, 0.3876], ["Si", 0.3819, 0.6253, 0.3951], ["Si", 0.6272, 0.3688, 0.3903], ["Si", 0.8751, 0.1244, 0.3865], ["Si", 0.6211, 0.8857, 0.3891], ["Si", 0.8704, 0.6245, 0.3897], ["Si", 0.0047, 0.2516, 0.3462], ["Si", 0.2513, 0.0041, 0.3472], ["Si", 0.9998, 0.7458, 0.3459], ["Si", 0.2527, 0.5056, 0.3483], ["Si", 0.4997, 0.2464, 0.3474], ["Si", 0.7472, 0.0033, 0.3447], ["Si", 0.5001, 0.7495, 0.3478], ["Si", 0.7467, 0.4991, 0.3464], ["Si", 0.125, 0.125, 0.3028], ["Si", 0.375, 0.375, 0.3028], ["Si", 0.125, 0.625, 0.3028], ["Si", 0.375, 0.875, 0.3028], ["Si", 0.625, 0.125, 0.3028], ["Si", 0.875, 0.375, 0.3028], ["Si", 0.625, 0.625, 0.3028], ["Si", 0.875, 0.875, 0.3028], ["Si", 0.0, 0.0, 0.2595], ["Si", 0.25, 0.25, 0.2595], ["Si", 0.0, 0.5, 0.2595], ["Si", 0.25, 0.75, 0.2595], ["Si", 0.5, 0.0, 0.2595], ["Si", 0.75, 0.25, 0.2595], ["Si", 0.5, 0.5, 0.2595], ["Si", 0.75, 0.75, 0.2595], ["Si", 0.125, 0.375, 0.2163], ["Si", 0.375, 0.125, 0.2163], ["Si", 0.125, 0.875, 0.2163], ["Si", 0.375, 0.625, 0.2163], ["Si", 0.625, 0.375, 0.2163], ["Si", 0.875, 0.125, 0.2163], ["Si", 0.625, 0.875, 0.2163], ["Si", 0.875, 0.625, 0.2163], ["Si", 0.0, 0.25, 0.173], ["Si", 0.25, 0.0, 0.173], ["Si", 0.0, 0.75, 0.173], ["Si", 0.25, 0.5, 0.173], ["Si", 0.5, 0.25, 0.173], ["Si", 0.75, 0.0, 0.173], ["Si", 0.5, 0.75, 0.173], ["Si", 0.75, 0.5, 0.173], ["Si", 0.125, 0.125, 0.1298], ["Si", 0.375, 0.375, 0.1298], ["Si", 0.125, 0.625, 0.1298], ["Si", 0.375, 0.875, 0.1298], ["Si", 0.625, 0.125, 0.1298], ["Si", 0.875, 0.375, 0.1298], ["Si", 0.625, 0.625, 0.1298], ["Si", 0.875, 0.875, 0.1298], ["Si", 0.9998, 0.0003, 0.0836], ["Si", 0.2574, 0.2467, 0.0848], ["Si", 0.0012, 0.4992, 0.0848], ["Si", 0.2518, 0.7494, 0.0843], ["Si", 0.4991, 0.9983, 0.0863], ["Si", 0.7556, 0.2488, 0.0855], ["Si", 0.4965, 0.4974, 0.0866], ["Si", 0.7593, 0.7467, 0.0869], ["Si", 0.135, 0.3773, 0.0427], ["Si", 0.3829, 0.1204, 0.0386], ["Si", 0.1253, 0.8718, 0.0393], ["Si", 0.3807, 0.6234, 0.0407], ["Si", 0.6213, 0.37, 0.045], ["Si", 0.8831, 0.1332, 0.038], ["Si", 0.6333, 0.8744, 0.0473], ["Si", 0.8812, 0.6275, 0.0393], ["Si", 0.0427, 0.238, 0.9952], ["Si", 0.2349, 0.013, 0.9965], ["Si", 0.0278, 0.7285, 0.9913], ["Si", 0.2366, 0.5183, 0.9966], ["Si", 0.535, 0.223, 0.9962], ["Si", 0.7369, 0.011, 0.002], ["Si", 0.5366, 0.7295, 0.0036], ["Si", 0.7278, 0.5139, 0.0046], ["O", 0.1812, 0.5465, 0.8019], ["O", 0.8126, 0.8102, 0.5979], ["O", 0.7202, 0.4521, 0.642], ["O", 0.7065, 0.0272, 0.6343], ["O", 0.8643, 0.7094, 0.5207], ["O", 0.0437, 0.139, 0.5488], ["Al", 0.8678, 0.8544, 0.5467], ["Al", 0.4373, 0.5997, 0.6696], ["Al", 0.8772, 0.1049, 0.8933], ["O", 0.6318, 0.6212, 0.9867], ["O", 0.7061, 0.2441, 0.8087], ["O", 0.4644, 0.4428, 0.6642], ["O", 0.9696, 0.4383, 0.623], ["Al", 0.6132, 0.0255, 0.681], ["O", 0.9509, 0.6327, 0.8261], ["O", 0.1333, 0.6227, 0.9837], ["O", 0.236, 0.4702, 0.6452], ["Al", 0.4077, 0.8806, 0.9256], ["O", 0.8304, 0.5031, 0.8859], ["Al", 0.0116, 0.0264, 0.74], ["O", 0.3668, 0.6174, 0.7217], ["O", 0.4867, 0.804, 0.9635], ["Al", 0.8622, 0.8641, 0.9202], ["O", 0.7113, 0.9172, 0.7108], ["O", 0.1361, 0.1216, 0.9861], ["Al", 0.9816, 0.723, 0.7123], ["O", 0.0017, 0.7786, 0.9416], ["O", 0.1651, 0.2348, 0.8036], ["Hf", 0.4019, 0.0726, 0.5528], ["O", 0.1314, 0.7994, 0.8411], ["Hf", 0.318, 0.896, 0.6545], ["O", 0.3396, 0.2264, 0.6975], ["O", 0.4999, 0.9542, 0.889], ["O", 0.8927, 0.3827, 0.8065], ["O", 0.3647, 0.7676, 0.8067], ["O", 0.7952, 0.3426, 0.7232], ["Al", 0.1052, 0.1073, 0.8291], ["O", 0.126, 0.6039, 0.5633], ["Al", 0.4021, 0.749, 0.7517], ["O", 0.6346, 0.1131, 0.9849], ["O", 0.59, 0.119, 0.5566], ["O", 0.8898, 0.1215, 0.7634], ["Al", 0.6889, 0.6016, 0.8754], ["O", 0.2386, 0.0267, 0.5268], ["Al", 0.8297, 0.3977, 0.6033], ["O", 0.8301, 0.727, 0.6685], ["Hf", 0.6905, 0.6913, 0.7108], ["O", 0.471, 0.9653, 0.6742], ["O", 0.1439, 0.261, 0.6422], ["O", 0.5885, 0.0064, 0.8011], ["Al", 0.6566, 0.9054, 0.7652], ["O", 0.9583, 0.1484, 0.846], ["O", 0.5275, 0.0198, 0.4868], ["O", 0.5737, 0.5074, 0.4806], ["O", 0.0366, 0.0487, 0.4665], ["O", 0.6451, 0.524, 0.7263], ["Hf", 0.8556, 0.9178, 0.6524], ["O", 0.214, 0.0174, 0.8568], ["O", 0.8682, 0.3687, 0.4467], ["Al", 0.1522, 0.3769, 0.9184], ["Al", 0.1286, 0.1243, 0.5013], ["O", 0.7656, 0.7524, 0.8905], ["Al", 0.9451, 0.4808, 0.8487], ["O", 0.7723, 0.9846, 0.885], ["O", 0.0963, 0.6971, 0.7528], ["O", 0.3519, 0.2087, 0.5866], ["Al", 0.2562, 0.2197, 0.7476], ["O", 0.0308, 0.8606, 0.5414], ["O", 0.4907, 0.2838, 0.9513], ["Hf", 0.1349, 0.969, 0.5801], ["Hf", 0.4404, 0.3796, 0.9006], ["O", 0.6145, 0.6796, 0.563], ["Al", 0.0951, 0.1344, 0.6695], ["Al", 0.7584, 0.3859, 0.916], ["Hf", 0.1466, 0.8833, 0.8964], ["O", 0.7822, 0.4286, 0.9679], ["O", 0.0961, 0.9892, 0.7871], ["O", 0.6113, 0.4618, 0.8978], ["Al", 0.8982, 0.1125, 0.5677], ["O", 0.076, 0.6371, 0.6766], ["O", 0.3843, 0.3794, 0.4484], ["Hf", 0.0553, 0.6779, 0.5134], ["O", 0.0399, 0.3065, 0.9489], ["Al", 0.6579, 0.1619, 0.6048], ["Hf", 0.3427, 0.302, 0.6428], ["Hf", 0.2739, 0.9396, 0.794], ["Hf", 0.6955, 0.6074, 0.514], ["Al", 0.6694, 0.0776, 0.5087], ["O", 0.7509, 0.8335, 0.8033], ["O", 0.9759, 0.8903, 0.7072], ["O", 0.0886, 0.437, 0.8696], ["O", 0.9295, 0.1091, 0.6823], ["Hf", 0.7144, 0.4169, 0.7768], ["O", 0.6834, 0.7346, 0.4686], ["O", 0.8503, 0.6757, 0.7462], ["O", 0.1922, 0.7326, 0.4764], ["O", 0.7993, 0.9249, 0.9667], ["O", 0.7121, 0.5717, 0.8156], ["O", 0.2701, 0.4545, 0.95], ["Hf", 0.723, 0.6425, 0.6111], ["O", 0.9552, 0.0059, 0.6068], ["O", 0.2918, 0.3799, 0.7631], ["Al", 0.3954, 0.6846, 0.8573], ["O", 0.3556, 0.9461, 0.5933], ["O", 0.8033, 0.0076, 0.5353], ["Hf", 0.6415, 0.8836, 0.8605], ["O", 0.5613, 0.7772, 0.7488], ["O", 0.9892, 0.9835, 0.9062], ["O", 0.1833, 0.0223, 0.6452], ["O", 0.0815, 0.4092, 0.7134], ["O", 0.3415, 0.7063, 0.6433], ["O", 0.3067, 0.8712, 0.7341], ["O", 0.586, 0.6703, 0.6573], ["O", 0.0131, 0.5355, 0.4771], ["O", 0.803, 0.2338, 0.5896], ["Hf", 0.1711, 0.6391, 0.6223], ["O", 0.6657, 0.1577, 0.7071], ["Hf", 0.1956, 0.5275, 0.7366], ["Al", 0.8235, 0.1856, 0.7167], ["O", 0.7235, 0.1891, 0.475], ["O", 0.3715, 0.8761, 0.4486], ["Al", 0.8186, 0.688, 0.801], ["O", 0.7808, 0.5106, 0.5659], ["O", 0.5556, 0.7056, 0.864], ["O", 0.5583, 0.2398, 0.6384], ["O", 0.2168, 0.2379, 0.4796], ["O", 0.1317, 0.1288, 0.7239], ["O", 0.2672, 0.3023, 0.8882], ["Al", 0.0942, 0.6809, 0.808], ["Al", 0.8668, 0.222, 0.8085], ["O", 0.5571, 0.3259, 0.7543], ["O", 0.2705, 0.9527, 0.9484], ["O", 0.4551, 0.2932, 0.8419], ["O", 0.3144, 0.7778, 0.8952], ["Al", 0.0838, 0.4032, 0.6578], ["O", 0.8028, 0.239, 0.9045], ["O", 0.1539, 0.8181, 0.6156], ["Hf", 0.5256, 0.1912, 0.7965], ["Hf", 0.6188, 0.3548, 0.687], ["Hf", 0.2485, 0.3896, 0.8287], ["O", 0.3661, 0.5236, 0.8617], ["O", 0.8754, 0.8761, 0.4452], ["O", 0.3569, 0.1039, 0.7778]]}, "structure_after_r2scan": {"lattice_angstrom": [[10.88, 0.0, 0.0], [0.0, 10.88, 0.0], [0.0, 0.0, 31.443]], "sites_fractional": [["Si", 0.9771, 0.9794, 0.4277], ["Si", 0.2731, 0.2838, 0.4355], ["Si", 0.9699, 0.477, 0.4335], ["Si", 0.2654, 0.7766, 0.4341], ["Si", 0.477, 0.9786, 0.4369], ["Si", 0.7708, 0.2619, 0.434], ["Si", 0.4932, 0.4767, 0.4369], ["Si", 0.7642, 0.7823, 0.4286], ["Si", 0.125, 0.3806, 0.3918], ["Si", 0.3736, 0.1288, 0.3942], ["Si", 0.1256, 0.8738, 0.388], ["Si", 0.3799, 0.6262, 0.3954], ["Si", 0.626, 0.3697, 0.3912], ["Si", 0.874, 0.1264, 0.3877], ["Si", 0.6203, 0.886, 0.3885], ["Si", 0.8692, 0.625, 0.3905], ["Si", 0.0043, 0.252, 0.3465], ["Si", 0.2512, 0.0041, 0.347], ["Si", 0.9995, 0.7462, 0.3462], ["Si", 0.2524, 0.5053, 0.3482], ["Si", 0.4998, 0.2468, 0.3473], ["Si", 0.7481, 0.0043, 0.3448], ["Si", 0.4995, 0.7489, 0.3475], ["Si", 0.7466, 0.4987, 0.3466], ["Si", 0.125, 0.125, 0.3028], ["Si", 0.375, 0.375, 0.3028], ["Si", 0.125, 0.625, 0.3028], ["Si", 0.375, 0.875, 0.3028], ["Si", 0.625, 0.125, 0.3028], ["Si", 0.875, 0.375, 0.3028], ["Si", 0.625, 0.625, 0.3028], ["Si", 0.875, 0.875, 0.3028], ["Si", 0.0, 0.0, 0.2595], ["Si", 0.25, 0.25, 0.2595], ["Si", 0.0, 0.5, 0.2595], ["Si", 0.25, 0.75, 0.2595], ["Si", 0.5, 0.0, 0.2595], ["Si", 0.75, 0.25, 0.2595], ["Si", 0.5, 0.5, 0.2595], ["Si", 0.75, 0.75, 0.2595], ["Si", 0.125, 0.375, 0.2163], ["Si", 0.375, 0.125, 0.2163], ["Si", 0.125, 0.875, 0.2163], ["Si", 0.375, 0.625, 0.2163], ["Si", 0.625, 0.375, 0.2163], ["Si", 0.875, 0.125, 0.2163], ["Si", 0.625, 0.875, 0.2163], ["Si", 0.875, 0.625, 0.2163], ["Si", 0.0, 0.25, 0.173], ["Si", 0.25, 0.0, 0.173], ["Si", 0.0, 0.75, 0.173], ["Si", 0.25, 0.5, 0.173], ["Si", 0.5, 0.25, 0.173], ["Si", 0.75, 0.0, 0.173], ["Si", 0.5, 0.75, 0.173], ["Si", 0.75, 0.5, 0.173], ["Si", 0.125, 0.125, 0.1298], ["Si", 0.375, 0.375, 0.1298], ["Si", 0.125, 0.625, 0.1298], ["Si", 0.375, 0.875, 0.1298], ["Si", 0.625, 0.125, 0.1298], ["Si", 0.875, 0.375, 0.1298], ["Si", 0.625, 0.625, 0.1298], ["Si", 0.875, 0.875, 0.1298], ["Si", 0.9986, 0.0002, 0.084], ["Si", 0.2561, 0.2468, 0.0851], ["Si", 0.0002, 0.5, 0.0852], ["Si", 0.2508, 0.7487, 0.0845], ["Si", 0.4979, 0.9982, 0.0867], ["Si", 0.7541, 0.2491, 0.0859], ["Si", 0.4956, 0.4972, 0.0868], ["Si", 0.7576, 0.7474, 0.0869], ["Si", 0.1316, 0.3757, 0.0433], ["Si", 0.3785, 0.1182, 0.0389], ["Si", 0.121, 0.8691, 0.0397], ["Si", 0.3776, 0.622, 0.0406], ["Si", 0.6186, 0.3684, 0.0453], ["Si", 0.8793, 0.1313, 0.0387], ["Si", 0.6289, 0.8727, 0.0475], ["Si", 0.8777, 0.6259, 0.0394], ["Si", 0.0366, 0.236, 0.9971], ["Si", 0.2271, 0.0119, 0.9978], ["Si", 0.0238, 0.7254, 0.9921], ["Si", 0.2316, 0.5168, 0.9975], ["Si", 0.5309, 0.2198, 0.9978], ["Si", 0.7323, 0.0096, 0.0033], ["Si", 0.5321, 0.729, 0.0036], ["Si", 0.7231, 0.5131, 0.0052], ["O", 0.1711, 0.5447, 0.8039], ["O", 0.809, 0.8125, 0.5987], ["O", 0.7069, 0.4504, 0.6429], ["O", 0.6985, 0.0272, 0.6356], ["O", 0.8621, 0.711, 0.5215], ["O", 0.0403, 0.1409, 0.5503], ["Al", 0.8638, 0.8558, 0.5472], ["Al", 0.4216, 0.6007, 0.6703], ["Al", 0.8631, 0.1013, 0.8946], ["O", 0.6283, 0.6212, 0.9868], ["O", 0.6916, 0.2438, 0.8101], ["O", 0.4503, 0.443, 0.6647], ["O", 0.9548, 0.4425, 0.6238], ["Al", 0.6031, 0.029, 0.6819], ["O", 0.9401, 0.6311, 0.8266], ["O", 0.1286, 0.6196, 0.9825], ["O", 0.224, 0.4825, 0.6509], ["Al", 0.3963, 0.8777, 0.9265], ["O", 0.816, 0.5007, 0.8862], ["Al", 0.9984, 0.027, 0.7412], ["O", 0.358, 0.6179, 0.7234], ["O", 0.4816, 0.8014, 0.9627], ["Al", 0.8515, 0.8609, 0.9208], ["O", 0.6999, 0.9195, 0.712], ["O", 0.1299, 0.1205, 0.9856], ["Al", 0.9678, 0.7205, 0.7134], ["O", 0.9952, 0.7766, 0.9419], ["O", 0.151, 0.2348, 0.8056], ["Hf", 0.3929, 0.0738, 0.557], ["O", 0.1245, 0.8006, 0.8404], ["Hf", 0.3011, 0.9049, 0.66], ["O", 0.3258, 0.2295, 0.6999], ["O", 0.4835, 0.9506, 0.888], ["O", 0.879, 0.3816, 0.8081], ["O", 0.3534, 0.7646, 0.8079], ["O", 0.7822, 0.3439, 0.7246], ["Al", 0.0912, 0.1067, 0.8308], ["O", 0.1264, 0.6171, 0.565], ["Al", 0.3906, 0.751, 0.7529], ["O", 0.6307, 0.1114, 0.9852], ["O", 0.5814, 0.1169, 0.5575], ["O", 0.8766, 0.1224, 0.7652], ["Al", 0.6759, 0.5989, 0.8768], ["O", 0.2344, 0.0309, 0.5293], ["Al", 0.8165, 0.3999, 0.604], ["O", 0.8141, 0.7294, 0.6694], ["Hf", 0.676, 0.6929, 0.7115], ["O", 0.4599, 0.9697, 0.6755], ["O", 0.1263, 0.277, 0.6466], ["O", 0.5755, 0.0068, 0.8022], ["Al", 0.6456, 0.9077, 0.7662], ["O", 0.9441, 0.1461, 0.8474], ["O", 0.5297, 0.0196, 0.4851], ["O", 0.5698, 0.5129, 0.4804], ["O", 0.0334, 0.0469, 0.4685], ["O", 0.6333, 0.5251, 0.7275], ["Hf", 0.8477, 0.9197, 0.653], ["O", 0.1997, 0.0165, 0.8584], ["O", 0.8687, 0.3711, 0.4483], ["Al", 0.1404, 0.3747, 0.9202], ["Al", 0.1256, 0.1258, 0.5023], ["O", 0.7546, 0.7493, 0.8912], ["Al", 0.933, 0.4794, 0.85], ["O", 0.7589, 0.9813, 0.8858], ["O", 0.0862, 0.6928, 0.753], ["O", 0.3407, 0.2092, 0.5907], ["Al", 0.2422, 0.2174, 0.7507], ["O", 0.0274, 0.8635, 0.5443], ["O", 0.4844, 0.2799, 0.9527], ["Hf", 0.1276, 0.9748, 0.5826], ["Hf", 0.4255, 0.378, 0.9042], ["O", 0.61, 0.6893, 0.563], ["Al", 0.08, 0.1452, 0.6716], ["Al", 0.7443, 0.3833, 0.9168], ["Hf", 0.1347, 0.8799, 0.8986], ["O", 0.7746, 0.4283, 0.9677], ["O", 0.0826, 0.9896, 0.7883], ["O", 0.5973, 0.4601, 0.8991], ["Al", 0.8927, 0.1161, 0.568], ["O", 0.0498, 0.6298, 0.6754], ["O", 0.3825, 0.3802, 0.4499], ["Hf", 0.0541, 0.6823, 0.5134], ["O", 0.0287, 0.3048, 0.9507], ["Al", 0.6517, 0.1609, 0.6053], ["Hf", 0.3201, 0.3069, 0.6458], ["Hf", 0.2581, 0.935, 0.7979], ["Hf", 0.6896, 0.6136, 0.5137], ["Al", 0.6641, 0.0803, 0.5089], ["O", 0.7377, 0.8328, 0.8043], ["O", 0.9652, 0.8894, 0.7088], ["O", 0.0758, 0.4349, 0.8715], ["O", 0.9171, 0.1116, 0.6843], ["Hf", 0.7008, 0.4172, 0.7776], ["O", 0.682, 0.7411, 0.4694], ["O", 0.8373, 0.6767, 0.7472], ["O", 0.1905, 0.7375, 0.4769], ["O", 0.7928, 0.9247, 0.967], ["O", 0.6993, 0.5725, 0.8165], ["O", 0.2648, 0.4511, 0.9504], ["Hf", 0.712, 0.6458, 0.6116], ["O", 0.9469, 0.013, 0.6085], ["O", 0.2824, 0.377, 0.7658], ["Al", 0.3833, 0.6819, 0.8588], ["O", 0.3364, 0.9478, 0.5967], ["O", 0.7979, 0.0096, 0.5366], ["Hf", 0.6283, 0.8805, 0.8614], ["O", 0.5488, 0.7806, 0.7496], ["O", 0.9767, 0.9801, 0.9062], ["O", 0.1747, 0.0386, 0.6471], ["O", 0.0677, 0.4142, 0.7174], ["O", 0.3285, 0.7155, 0.6464], ["O", 0.2926, 0.8723, 0.7357], ["O", 0.5724, 0.6675, 0.6582], ["O", 0.0147, 0.5384, 0.478], ["O", 0.7945, 0.2355, 0.5899], ["Hf", 0.1595, 0.6508, 0.6246], ["O", 0.6539, 0.1582, 0.7097], ["Hf", 0.1897, 0.524, 0.7392], ["Al", 0.8107, 0.1869, 0.7188], ["O", 0.7241, 0.1956, 0.4778], ["O", 0.3708, 0.8772, 0.4488], ["Al", 0.8064, 0.6876, 0.8022], ["O", 0.769, 0.5147, 0.5671], ["O", 0.5433, 0.7026, 0.8653], ["O", 0.5551, 0.2361, 0.6402], ["O", 0.2138, 0.2384, 0.48], ["O", 0.1172, 0.1322, 0.7257], ["O", 0.254, 0.2987, 0.89], ["Al", 0.0838, 0.6791, 0.8086], ["Al", 0.8518, 0.2213, 0.8107], ["O", 0.5426, 0.3275, 0.7561], ["O", 0.2596, 0.9495, 0.949], ["O", 0.4397, 0.2934, 0.8435], ["O", 0.3019, 0.7748, 0.8963], ["Al", 0.0645, 0.4237, 0.6617], ["O", 0.788, 0.2365, 0.9041], ["O", 0.132, 0.8291, 0.6242], ["Hf", 0.5108, 0.1921, 0.7982], ["Hf", 0.6049, 0.3548, 0.688], ["Hf", 0.2387, 0.3875, 0.8313], ["O", 0.353, 0.5224, 0.8637], ["O", 0.8744, 0.8771, 0.4456], ["O", 0.3414, 0.1016, 0.7805]]}, "definitions": "The barrier for holes is the channel's valence edge less the insulator's, and that for electrons is the insulator's conduction edge less the channel's. By our own rule, the glass's valence edge passes over one filled level for every 20 anions, which in oxides usually puts it 0.2 to 0.7 eV under the highest, and with nitrogen can put it further. Its conduction edge passes over up to as many empty levels that are spread over fewer than ten atoms.", "run_times": ["r²SCAN and HSE06 on the channel's crystal in our DFT code (8 atoms): 26 s on 16 vCPUs (Intel Xeon).", "melt, quench and vibrations of the glass with PET-MAD, 6 runs (108 atoms): 1,012 to 2,528 s each on 4 vCPUs (AMD EPYC, Intel Xeon).", "r²SCAN relaxation of the glass in our DFT code, 6 runs (108 atoms): 90 to 277 s each on 16 vCPUs (AMD EPYC, Intel Xeon).", "levels of the glass in our DFT code, once with HSE06 and twice with dielectric-dependent PBE0, 6 runs (108 atoms): 257 to 540 s each on 16 vCPUs (AMD EPYC, Intel Xeon).", "melt and quench of the insulator on the channel with PET-MAD, 10 runs (231 atoms): 638 to 1,992 s each on 16 vCPUs (AMD EPYC, Intel Xeon).", "r²SCAN relaxation of the stack in our DFT code, 10 runs (231 atoms): 104 to 374 s each on 16 vCPUs (AMD EPYC, Intel Xeon)."]}